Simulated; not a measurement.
{"formula": "K2SmP2S7", "space_group": "C2", "property": "band gap", "method": {"name": "HSE06, without phonons or spin–orbit coupling", "program": "our DFT code", "known_error": "In our tests on six semiconductors with 4f electrons in the core, HSE06's gap was narrower than the measured one, mostly an edge of absorption, by 0.35 eV on average and by up to 0.6."}, "notes": ["HSE06's band edges were sought on its k-mesh, at points where the ground state's bands lie at or near their edges, and where its own levels pointed to a narrower gap. So a place that symmetry doesn't fix is usually taken from those bands, and is only rough.", "Real 4f levels can lie within the gap, and absorb light below it.", "Coordinates of k are in the reciprocal axes of the conventional cell.", "The remaining notes are on the crystal's structure and ground state.", "Sm is calculated as trivalent, with its 4f electrons held in the core, so their moment and levels are left out. Its PAW file is pslibrary's, regenerated with an added f projector that was set by agreement with VASP.", "Sm's empty 4f level may really lie below the conduction band, and narrow the gap."], "caution": "The crystal's structure or ground state is in some doubt; see the notes after the results.", "values": {"band_gap_eV": 3.32, "gap_type": "indirect, but nearly direct", "valence_top_at": "near k = (0.57, 0, 0.24)", "conduction_bottom_at": "near k = (0.5, 0, 0.43)", "least_direct_gap_eV": 3.33, "least_direct_gap_at": "near k = (0.55, 0, 0.38)"}, "structure": {"cell": {"a": 22.51, "b": 6.695, "c": 8.484, "beta": 78.05}, "sites": [["K", "4c", 0.0263, 0, 0.2248], ["K", "4c", 0.1942, -0.0314, 0.637], ["Sm", "4c", 0.1558, 0.4847, 0.0482], ["P", "4c", 0.0304, 0.4971, 0.8796], ["P", "4c", 0.2004, 0.03, 0.226], ["S", "4c", 0.024, 0.4942, 0.279], ["S", "4c", 0.0819, 0.2483, 0.8832], ["S", "4c", 0.0821, 0.7446, 0.888], ["S", "4c", 0.2173, 0.4868, 0.7152], ["S", "4c", 0.1447, 0.7919, 0.2926], ["S", "4c", 0.1591, 0.276, 0.3401], ["S", "4c", 0.2166, 0.0917, 0.9824]], "relaxed_in": "r²SCAN+rVV10", "starting_structure": "a calculated one from the Materials Project"}, "ground_state": {"method": "r²SCAN+rVV10", "program": "our DFT code", "energy_above_hull_meV_per_atom": 0, "band_gap_eV": 2.6, "magnetic_order_without_4f_moments": "none"}, "notes_on_the_results": {"notes": ["At their nearest, the two edges' k-points lie 0.15 Å⁻¹ apart.", "The remaining notes are on the crystal's structure and ground state.", "The crystal's relaxation moved far from the starting structure."]}, "run_times": {"this_property": ["Our DFT code, HSE06 single point with band energies (24 atoms, 15 k-points, bands at 9 k-points): 8.0 min on 16 vCPUs (AMD EPYC)."]}}